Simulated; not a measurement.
{"formula": "LiCaBr3", "space_group": "P2_1/m", "property": "orbital make-up of the electronic states", "method": {"name": "r²SCAN+rVV10, with Löwdin's projections of the states", "program": "our DFT code", "known_error": "In our tests on 61 crystals, our DFT code and VASP agreed within 0.05 eV on a centre and 1 point on a share nine times in ten, but another choice of orbitals often changes a share by 10 to 60% of itself, and typically moves a centre by 0.1 eV, or by 0.3 for an early metal's d and 0.7 for a metal's p."}, "notes": ["Our DFT code projects the states on free atoms' orbitals, made orthogonal by Löwdin's method, and our own script averages over energy, so counts and shares are approximate.", "A shell's centre is the mean energy of the middle 80% of its filled states, over all its element's atoms, and its marks are the means around their 10% and 90% points. Its count includes its share of the bonds, so a formally empty shell has one too.", "Energies are from the valence-band top, and states are counted down to −17 eV. A shell may have gaps between its marks, so its centre is a mean and needn't be a level. Weight in a distant band can pull a mark far out, and the centre too.", "The shares of the highest filled and the lowest empty state are means over any states that are degenerate with them. Those within 0.3 eV can differ, since a flatter band nearby can outweigh that state.", "The rest of the states lies in shells that aren't named, such as most elements' outer s, or in no orbital, as between the atoms. Most metals' empty p shells aren't projected on, so their neighbours' counts and shares take in part of that weight.", "The empty d shell of Ca is projected on for the shares, and not for the counts.", "The d shell of Ca is wide enough to take in part of the neighbours' states, so its weight in the filled states can be too high.", "These states are calculated without spin–orbit coupling, which would split Br 4p.", "The remaining notes are on the crystal's structure and ground state.", "The gap of a halide in r²SCAN+rVV10 is typically 25 to 35% too narrow, by our tests."], "caution": "The crystal's structure or ground state is in some doubt; see the notes after the results.", "structure": {"cell": {"a": 6.818, "b": 4.261, "c": 9.981, "beta": 93.91}, "sites": [["Li", "2e", 0.147, 0.25, 0.4194], ["Ca", "2e", 0.3876, 0.25, 0.8286], ["Br", "2e", 0.025, 0.25, 0.6601], ["Br", "2e", 0.4849, 0.25, 0.3382], ["Br", "2e", 0.7463, 0.25, 0.0023]], "relaxed_in": "r²SCAN+rVV10", "starting_structure": "a calculated one from the Alexandria database"}, "values": {"filled_shells": {"Br 4p": {"electrons_per_atom": 5.7, "centre_eV": -1.2, "lower_mark_eV": -2.2, "upper_mark_eV": -0.4}}, "shares_within_0.3_eV_of_the_valence_band_top_percent": {"Br 4p": 98, "Ca 3d": 1, "the rest": 1}, "shares_within_0.3_eV_of_the_conduction_band_bottom_percent": {"Ca 3d": 83, "Br 4p": 4, "the rest": 13}, "shares_of_the_highest_filled_state_percent": {"Br 4p": 99, "the rest": 1}, "shares_of_the_lowest_empty_state_percent": {"Ca 3d": 80, "Br 4p": 3, "the rest": 17}}, "ground_state": {"method": "r²SCAN+rVV10", "program": "our DFT code", "energy_above_hull_meV_per_atom": 15, "magnetic_order": "none"}, "notes_on_the_results": {"notes": ["The remaining notes are on the crystal's structure and ground state.", "Learned potentials relaxed some other structures of this formula and put them higher, and DFT didn't calculate them, so one may still be lower."]}, "run_times": {"this_property": ["Our DFT code, r²SCAN+rVV10 single point with density of states, 2 runs (10 atoms, 72 k-points, 624-point k-mesh for the density of states): 28 to 41 s each on 16 vCPUs (Intel Xeon).", "Of these, the runs added for the analysis of the shells (methods run: r²SCAN+rVV10) used 7.5 vCPU-minutes.", "Of these, the runs added for the analysis of the band edges (methods run: r²SCAN+rVV10) used 11 vCPU-minutes.", "A calculation may also rest on runs that weren't added for it."]}}